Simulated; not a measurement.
{"formula": "La4CrOS6", "space_group": "Cm", "property": "refractive index and optical absorption", "method": {"name": "r²SCAN by independent particles, moved to HSE06's gap, without excitons, local fields, phonons or spin–orbit coupling", "program": "dft", "known_error": "We have no test on magnets, and in our tests on 54 other crystals with direct gaps over 1.2 eV, it missed the refractive index measured below the gap by 3% on average."}, "notes": ["HSE06 can hold up moments and open a false gap in a compound that is really a metal, as many with one d electron or a mixed valence are.", "The onsets share the error of HSE06's gap. In our tests on 44 magnetic insulators of 3d metals, HSE06 missed the measured gap, mostly an edge of absorption, by 0.7 eV on average, and was usually too wide.", "Coordinates of k are in the reciprocal axes of the conventional cell.", "The remaining notes are on the crystal's structure and ground state.", "r²SCAN can choose the wrong magnetic order, or give one to a crystal that really has none.", "r²SCAN puts the magnetic metals Cr, Fe and Co too low in energy beside many of their compounds, so this crystal's energy above the hull may be too high."], "caution": "Some of these results are doubtful; see the notes after them.", "values": {"refractive_index_at_long_wavelengths": 2.45, "electronic_permittivity": 5.98, "refractive_index_at_589_nm": 2.59, "refractive_index_at_589_nm_by_polarisation": {"at 17° from a": 2.57, "along b": 2.57, "at 15° from c": 2.64}, "birefringence_at_long_wavelengths": 0.043, "birefringence_at_589_nm": 0.073, "abbe_number": null, "onset_of_direct_absorption_at_1_per_μm_eV": 2.17, "onset_above_band_gap_eV": 0.28, "onset_of_direct_absorption_at_10_per_μm_eV": 3.59, "direct_absorption_at_589_nm_per_μm": 0, "efficiency_of_an_ideal_solar_cell_0.5_μm_thick_by_direct_absorption_percent": 7.5}, "structure": {"cell": {"a": 16.505, "b": 9.488, "c": 6.832, "beta": 92.08}, "sites": [["La", "2a", 0, 0, 0], ["La", "2a", 0.1329, 0, 0.4745], ["La", "2a", 0.472, 0, 0.9757], ["La", "2a", 0.6052, 0, 0.5129], ["La", "4b", 0.2062, 0.2025, 0.0105], ["La", "4b", 0.4031, 0.2068, 0.5052], ["Cr", "2a", 0.7992, 0, 0.6716], ["Cr", "2a", 0.8016, 0, 0.1741], ["O", "2a", 0.1379, 0, 0.1301], ["O", "2a", 0.4704, 0, 0.6307], ["S", "2a", 0.2708, 0, 0.7295], ["S", "2a", 0.3356, 0, 0.2245], ["S", "2a", 0.6804, 0, 0.9321], ["S", "2a", 0.9247, 0, 0.3815], ["S", "4b", 0.0382, 0.2934, 0.2317], ["S", "4b", 0.0675, 0.2056, 0.729], ["S", "4b", 0.2436, 0.3217, 0.4196], ["S", "4b", 0.3615, 0.3225, 0.8951]], "relaxed_in": "r²SCAN", "starting_structure": "a guess, made by putting other elements into a known structure and scaling its cell"}, "ground_state": {"method": "r²SCAN", "program": "dft", "energy_above_hull_meV_per_atom": 31, "magnetic_order": "ferrimagnetic"}, "notes_on_the_results": {"notes": ["Every transition is moved up by 1.50 eV, which makes the least direct gap 2.12 eV, as in HSE06. The band gap in HSE06 is 1.89 eV, and without phonons nothing is absorbed between the two.", "The transition across r²SCAN's least direct gap, at a point near k = (0.68, 0, −0.37), is forbidden or nearly so: its Kane energy 2|p|²/m is under 0.01 eV. The first transition at that point whose mean Kane energy is 1 eV or more lies 2.76 eV higher.", "Some polarisation reaches 1 per μm at 2.15 eV, and each has done so by 2.40 eV. But they don't all reach it at once until 3.31 eV.", "Up to 9 eV, the mean ε₂, smoothed by 0.1 eV, has a peak of 9.6 at 6.1 eV.", "The mean index rises by 0.0771 from 656 to 486 nm, for an Abbe number of 20.7, which doesn't count, since the crystal absorbs at or near those wavelengths.", "Sunlight (AM1.5G) offers 17.3 mA/cm² above the band gap of 1.89 eV, of which a film 500 nm thick on a mirror, with no reflection at its front, absorbs 5.2 by direct transitions. With only the radiative loss of a perfect absorber with that gap, a film's efficiency would be 7.5%. That is as uncertain as the absorption near the edge.", "The shift exceeds the gap that it corrects, so the strength of the absorption near the edge is uncertain. Where that absorption is strong, the index is uncertain too, even at long wavelengths. In a magnet one shift for all transitions is crude, and those within an ion's own shell, which colour many such crystals, are missing. r²SCAN misplaces the f levels of La, so the transitions from or to them are unreliable.", "The remaining notes are on the crystal's structure and ground state.", "The crystal's relaxation began in space group P6_3mc with 24 atoms in the primitive cell, and didn't keep that symmetry.", "Its opposed Cr moments are equal, as in an antiferromagnet, and it counts as ferrimagnetic only because no symmetry relates their sites.", "Against the structure on which the magnetic orders were first compared, the lowest one's relaxation strains the crystal by up to 2.1% and shifts atoms by up to 0.18 Å.", "Without a U, the gap in r²SCAN of a compound with moments on an open d shell can be several times too narrow."]}, "run_times": {"this_property": ["HSE06 single point with band energies (24 atoms, 18 k-points, bands at 7 k-points, spin-polarised): 2.2 min on 16 vCPUs (AMD EPYC).", "r²SCAN single point with independent-particle optics (24 atoms, 80 k-points, 40-point k-mesh for the optics, 306 bands, k·p interpolation between the k-points, spin-polarised): 3.0 min on 16 vCPUs (AMD EPYC).", "r²SCAN single point with independent-particle optics (24 atoms, 80 k-points, 1 k-point for the optics, 141 empty bands, spin-polarised): 2.4 min on 16 vCPUs (AMD EPYC).", "Together these used 2.0 vCPU-hours."]}}